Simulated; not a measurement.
{"material": "AlN with Y on 16.7% of the cation sites, with the dopants in quasi-random arrangement 3, stress-free", "series": ["AlN with 8 Y on cation sites, in a cell of 48 formula units, stress-free: the dopants' arrangement changes", "AlN with 8 X on cation sites, in a cell of 48 formula units, with the dopants in quasi-random arrangement 3, stress-free: the element X changes", "AlN with n Y on cation sites, in a cell of 48 formula units, with the dopants in quasi-random arrangement 3, stress-free: the number n changes"], "method": "Plane-wave PAW DFT in our DFT code, with static nuclei, in a neutral periodic cell of 48 formula units, Al40Y8N48. Structures were searched with the learned potential PET-MAD, which also proposed the steps, and relaxed on r²SCAN+rVV10's forces at the k-point (¼, ¼, ¼). Values in r²SCAN, PBEsol and LDA are each relaxed again in that functional, on its own lattice, and HSE06's are single points on the r²SCAN+rVV10 structures. Energies, gaps and charges are taken on four k-points that include Γ, after a search for lower electronic states, which also tries spin in the main method, and in the others if the gap is narrow. A gap is between the last filled and the first empty level there, a defect's included. The smooth cutoff is centred at 570 eV, or 510 eV in HSE06. The cell's size and c/a are free, and it keeps its hexagonal shape. The cations are in one fixed quasi-random arrangement. VASP 6.6.1 repeated the r²SCAN+rVV10 points at (¼, ¼, ¼) and 600 eV. Coordinations are Hoppe's effective ones, with their weighted bond lengths. The dopants' and vacancies' sites aren't searched again in the reversed state, so it can differ in energy. Uniform reversal is a climbing elastic band on which the columns of atoms along c are held in step. The atoms are otherwise free. A barrier is its top over the starting state. That top wasn't tested for a second unstable direction, so a lower way may lie beside it. The polarisation is half the charge that a reversal moves along c, by Berry phases. Those phases, and the images' and the reversed state's energies, are at (¼, ¼, ¼). The steepest slope is the field along c at which the band's own path would run downhill throughout. Nothing is relaxed in a field, so it only estimates the intrinsic coercive field. Real films switch by nuclei and moving walls, at lower fields. The free path holds no atoms, and its barrier depends on the cell's size. It was searched with PET-MAD, on which its way between the saddles rests. The other methods have only the saddle that is highest in the main one.", "known_errors": ["The checks against measurements give mean differences, for r²SCAN+rVV10 unless another method is named. Our marks were set beforehand. A value's is in brackets, and changes between compositions or stresses have to be within 50% of their size, with 80% going the right way.", "The polarisation, against the remanent one of AlScN, AlBN, AlYN, AlGdN, GaScN and ZnMgO films: 7% off on 15 values (mark 10%); the changes are 37% off; 6 of 6 go the right way. This met our marks.", "The steepest slope of a uniform reversal's energy against its polarisation, in stress-free cells, against alloy films' coercive fields: 4.0 times as large on 9 values (mark 50%). This missed our marks. In clamped AlScN it's 6 times. Films switch by nuclei and moving walls.", "That slope's relative changes, against those of coercive fields: the changes are 39% off; 12 of 14 go the right way. This met our marks.", "Barriers have no measured values. Other dopants weren't checked, nor the effects of vacancies.", "VASP's r²SCAN+rVV10 differs by 1% on 6 barriers (of 228 meV per formula unit on average).", "In undoped crystals, on 24 barriers (of 409 meV per formula unit on average), the differences from the RPA are 3% for r²SCAN+rVV10, 4% for r²SCAN, 8% for PBEsol, 4% for LDA and 2% for HSE06.", "The free path is searched twice, the second time harder, and the lower sound one is kept. ", "Our DFT code warns that the Berry phases' mesh is coarse, but 2×2×4 k-points changed 7 polarisations by 0.2% at most.", "Another quasi-random arrangement of the dopants changed 12 uniform barriers by 4% on average, and 19 meV per formula unit at most."], "starting_state": {"r²SCAN+rVV10": {"a_A": 3.225, "c_A": 5.075, "c_over_a": 1.574, "mean_u": 0.3865, "least_and_most_buckling_of_a_column_A": [0.21, 0.69], "volume_per_cation_site_A3": 22.86, "by_element": {"Al": {"coordination": 4.0, "bond_A": 1.909, "bader_charge_e": 2.49}, "Y": {"coordination": 4.0, "bond_A": 2.198, "bader_charge_e": 1.96}, "N": {"coordination": 3.7, "bond_A": 1.925, "bader_charge_e": -2.4}}}, "gap_eV": {"r²SCAN+rVV10": 3.68, "HSE06": 4.44}}, "uniform_reversal": {"by the layered hexagonal structure": {"motion": "Each buckled layer flattens, and buckles the other way.", "barrier_meV_per_formula_unit": {"r²SCAN+rVV10": 218.0, "r²SCAN": 226.4, "PBEsol": 176.0, "LDA": 176.2, "HSE06": 211.5, "r²SCAN+rVV10 in VASP": 216.8}, "polarisation_uC_per_cm2": {"r²SCAN+rVV10": 120.3, "r²SCAN": 120.2, "PBEsol": 119.2, "LDA": 120.9}, "steepest_slope_as_a_field_there_and_back_MV_per_cm": {"r²SCAN+rVV10": [26.2, 26.1], "r²SCAN": [27.3, 27.2], "PBEsol": [22.0, 22.0], "LDA": [22.5, 22.5]}, "reversed_state's_energy_meV_per_formula_unit": {"r²SCAN+rVV10": -0.2, "r²SCAN": -0.2, "PBEsol": 0.0, "LDA": -0.1}, "r²SCAN+rVV10": {"anions'_mean_travel_against_the_cations_A": 1.153, "effective_charge_of_an_anion_over_that_travel_e": -2.98, "images": {"charge_switched_uC_per_cm2": [0.0, 7.4, 17.7, 32.3, 53.2, 82.3, 120.5, 159.9, 189.3, 209.6, 223.5, 233.5, 240.6], "energy_meV_per_formula_unit": [0.0, 13.1, 49.7, 102.6, 160.5, 204.2, 217.7, 202.7, 156.1, 97.8, 47.1, 12.2, -0.2], "largest_force_left_eV_per_A": 0.04}}, "top": {"r²SCAN+rVV10": {"a_A": 3.401, "c_A": 4.364, "c_over_a": 1.283, "mean_u": 0.5002, "least_and_most_buckling_of_a_column_A": [-0.01, 0.01], "volume_per_cation_site_A3": 21.86, "by_element": {"Al": {"coordination": 4.3, "bond_A": 1.956, "bader_charge_e": 2.51}, "Y": {"coordination": 4.8, "bond_A": 2.211, "bader_charge_e": 1.96}, "N": {"coordination": 4.1, "bond_A": 1.978, "bader_charge_e": -2.42}}}, "gap_eV": {"r²SCAN+rVV10": 2.61, "HSE06": 3.36}}}}, "lowest_free_path_found": {"search": "PET-MAD relaxed 10 paths, towards 1 reversed state. The one that was kept, by its r²SCAN+rVV10 top, began as the route by the layered hexagonal structure, taken by single columns. It has 21 high summits in PET-MAD, of which r²SCAN+rVV10 refined 1.", "barrier_meV_per_formula_unit": {"r²SCAN+rVV10": 54.7, "r²SCAN": 51.4, "PBEsol": 53.6, "LDA": 56.2, "HSE06": 50.3, "r²SCAN+rVV10 in VASP": 54.8}, "r²SCAN+rVV10": {"barrier_eV_per_cell": 2.63, "barrier_over_the_lowest_uniform_one": 0.25, "columns_at_the_top": {"under a fifth of the way": 16, "on their way": 1, "over four fifths of the way": 7}}, "top": {"r²SCAN+rVV10": {"a_A": 3.237, "c_A": 5.12, "c_over_a": 1.582, "mean_u": 0.46, "least_and_most_buckling_of_a_column_A": [-0.67, 0.69], "volume_per_cation_site_A3": 23.23, "by_element": {"Al": {"coordination": 3.9, "bond_A": 1.904, "bader_charge_e": 2.49}, "Y": {"coordination": 4.1, "bond_A": 2.211, "bader_charge_e": 1.98}, "N": {"coordination": 3.6, "bond_A": 1.918, "bader_charge_e": -2.41}}}, "gap_eV": {"r²SCAN+rVV10": 3.44, "HSE06": 4.21}}}, "changes": {"from": "AlN with Y on 16.7% of the cation sites, stress-free", "the barrier to uniform reversal by the layered hexagonal structure, in meV per formula unit": {"r²SCAN+rVV10": -19.4, "r²SCAN": -19.5, "PBEsol": -15.1, "LDA": -15.9, "HSE06": -18.6, "methods_agree_on_the_sign": "yes"}, "the barrier on the lowest free path found, in meV per formula unit": {"r²SCAN+rVV10": -8.0, "r²SCAN": -8.6, "PBEsol": -7.2, "LDA": -6.9, "HSE06": -8.9, "methods_agree_on_the_sign": "yes"}, "the polarisation that reverses by the layered hexagonal structure, in μC/cm²": {"r²SCAN+rVV10": 0.3, "r²SCAN": 0.3, "PBEsol": 0.3, "LDA": 0.3, "methods_agree_on_the_sign": "too close to tell"}}, "r²SCAN+rVV10_structure_at_the_top_by_the_layered_hexagonal_structure": {"cell_A": [[10.204, 0.0, 0.0], [0.0, 11.783, 0.0], [0.0, 0.0, 8.728]], "fractional_positions": {"Al": "0.0024 0.9979 0.9571; 0.1603 0.2475 0.9656; 0.0013 0.1628 0.2217; 0.1610 0.4056 0.2207; 0.9969 0.9986 0.4842; 0.1618 0.2520 0.4769; 0.0016 0.1641 0.7212; 0.1592 0.4093 0.7223; 0.0039 0.4993 0.9591; 0.1546 0.7463 0.9551; 0.9958 0.6618 0.2221; 0.0023 0.5000 0.4840; 0.1521 0.7456 0.4873; 0.9969 0.6626 0.7216; 0.1659 0.9169 0.7243; 0.3381 0.0122 0.9623; 0.5000 0.2625 0.9593; 0.3352 0.1827 0.2095; 0.4907 0.4218 0.2201; 0.4976 0.2638 0.4841; 0.3321 0.1786 0.7321; 0.4970 0.4206 0.7226; 0.3214 0.4875 0.9574; 0.5112 0.9220 0.2225; 0.3216 0.4867 0.4858; 0.3158 0.6552 0.7211; 0.5048 0.9237 0.7215; 0.8403 0.2548 0.9570; 0.6801 0.9985 0.4815; 0.8419 0.2514 0.4866; 0.6691 0.1758 0.7177; 0.8353 0.4173 0.7213; 0.6655 0.4989 0.9554; 0.8441 0.7421 0.9656; 0.6721 0.6685 0.2200; 0.8399 0.9056 0.2316; 0.6659 0.4985 0.4879; 0.8397 0.7435 0.4782; 0.6770 0.6633 0.7232; 0.8424 0.9092 0.7128", "Y": "0.1679 0.9227 0.2158; 0.3358 0.0157 0.4765; 0.4958 0.7444 0.9675; 0.3181 0.6519 0.2227; 0.5009 0.7434 0.4757; 0.6844 0.0029 0.9661; 0.6653 0.1694 0.2291; 0.8307 0.4264 0.2216", "N": "0.9815 0.0066 0.2237; 0.1619 0.2429 0.2169; 0.0033 0.1633 0.4807; 0.1562 0.4107 0.4787; 0.9999 0.9999 0.7200; 0.1624 0.2476 0.7258; 0.9976 0.1621 0.9626; 0.1586 0.4087 0.9645; 0.0208 0.5066 0.2221; 0.1419 0.7460 0.2186; 0.9974 0.6609 0.4812; 0.1532 0.9077 0.4881; 0.0014 0.4988 0.7214; 0.1584 0.7499 0.7253; 0.9992 0.6594 0.9621; 0.1704 0.9188 0.9538; 0.3622 0.0202 0.2055; 0.4872 0.2673 0.2189; 0.3326 0.1985 0.4754; 0.4987 0.4252 0.4845; 0.3330 0.0109 0.7332; 0.4993 0.2560 0.7229; 0.3331 0.1791 0.9650; 0.4954 0.4248 0.9585; 0.3225 0.4716 0.2228; 0.5148 0.7616 0.2212; 0.3045 0.6503 0.4900; 0.5188 0.9276 0.4879; 0.3241 0.4891 0.7203; 0.5017 0.7454 0.7217; 0.3052 0.6489 0.9539; 0.4921 0.9290 0.9558; 0.6784 0.9817 0.2375; 0.8545 0.2476 0.2243; 0.6684 0.1749 0.4899; 0.8337 0.4172 0.4886; 0.6810 0.0029 0.7095; 0.8408 0.2517 0.7188; 0.6688 0.1922 0.9550; 0.8360 0.4185 0.9550; 0.6380 0.5126 0.2201; 0.8364 0.7423 0.2259; 0.6885 0.6549 0.4789; 0.8408 0.9094 0.4786; 0.6665 0.4983 0.7238; 0.8370 0.7471 0.7183; 0.6891 0.6574 0.9647; 0.8607 0.8986 0.9682"}}, "run_times": ["one route's r²SCAN+rVV10 relaxations and elastic bands in our DFT code, with starts and steps from PET-MAD (96 atoms): 403 s on 16 vCPUs (AMD EPYC).", "a search for paths with PET-MAD, and its r²SCAN+rVV10 saddles in our DFT code, 2 runs (96 atoms): 2,198 to 5,001 s each on 16 vCPUs (AMD EPYC, Intel Xeon).", "r²SCAN+rVV10 single points in our DFT code, with a search for lower electronic states and Bader charges (96 atoms): 594 s on 8 vCPUs (AMD EPYC).", "the phases, bands and saddle relaxed again in r²SCAN, in our DFT code, with steps from PET-MAD (96 atoms): 415 s on 8 vCPUs (Intel Xeon).", "r²SCAN single points in our DFT code, with a search for lower electronic states (96 atoms): 320 s on 8 vCPUs (Intel Xeon).", "the phases, bands and saddle relaxed again in PBEsol, in our DFT code, with steps from PET-MAD (96 atoms): 396 s on 8 vCPUs (Intel Xeon).", "PBEsol single points in our DFT code, with a search for lower electronic states (96 atoms): 81 s on 8 vCPUs (Intel Xeon).", "the phases, bands and saddle relaxed again in LDA, in our DFT code, with steps from PET-MAD (96 atoms): 342 s on 8 vCPUs (Intel Xeon).", "LDA single points in our DFT code, with a search for lower electronic states (96 atoms): 100 s on 8 vCPUs (Intel Xeon).", "HSE06 single points in our DFT code, with a search for lower electronic states (96 atoms): 33 s on one H100.", "r²SCAN+rVV10 single points in our DFT code, with a search for lower electronic states and Berry phases (96 atoms): 156 s on 16 vCPUs (AMD EPYC).", "r²SCAN single points in our DFT code, with a search for lower electronic states and Berry phases (96 atoms): 357 s on 8 vCPUs (Intel Xeon).", "PBEsol single points in our DFT code, with a search for lower electronic states and Berry phases (96 atoms): 137 s on 8 vCPUs (Intel Xeon).", "LDA single points in our DFT code, with a search for lower electronic states and Berry phases (96 atoms): 140 s on 8 vCPUs (Intel Xeon)."]}